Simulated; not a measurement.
{"formula": "Ag3MnF8", "space_group": "R-3", "property": "magnetic ground state among collinear orders", "method": {"name": "r²SCAN+U (U = 1.7 eV on Mn)", "program": "dft", "known_error": "On oxides and halides with a U in our tests, it told rightly whether a magnet has a net moment or is an antiferromagnet in 158 of 184, missed measured ordered moments by 0.3 μB on average, and gave an order to 10 of 11 that really have none."}, "notes": ["The moments are spins alone, and a site's is that within a sphere whose radius is about 0.4 of its atom's shortest bond.", "A label such as F1 counts that element's sites, in the structure's order.", "The polarisation is averaged over about 0.1 eV."], "caution": "Some of these results are doubtful; see the notes after them.", "structure": {"cell": {"a": 7.428, "c": 10.141}, "sites": [["Ag", "9d", 0.5, 0, 0.5], ["Mn", "3b", 0, 0, 0.5], ["F", "6c", 0, 0, 0.1454], ["F", "18f", 0.0984, 0.5444, 0.2677]], "relaxed_in": "r²SCAN+U (U = 1.7 eV on Mn)", "starting_structure": "a guess, made by putting other elements into another crystal's structure, and relaxing or resizing it with learned potentials"}, "values": {"magnetic_order": "ferromagnetic", "kind_of_order_is_decided_in_this_method": false, "net_moment_μB_per_formula_unit": 2.0, "magnetisation_T": 0.14, "site_moments_μB": {"Ag": -0.23, "Mn": 2.58, "F1": -0.11}, "spin_polarisation_at_fermi_level_percent": 100, "whole_band_gap_of_the_insulating_spin_eV": 2.42}, "ground_state": {"method": "r²SCAN+U", "program": "dft", "energy_above_hull_meV_per_atom": 0}, "notes_on_the_results": {"notes": ["By their coarse meshes of k-points, the list's energies can be several meV off.", "The crystal's structure is within 0.1 Å of space group R-3m.", "The crystal's relaxation began in space group P-1 with 12 atoms in the primitive cell, and ended within 0.03 Å of the higher symmetry of space group R-3.", "The magnetic order is undecided, since the lowest states are too close to rank with confidence. One of them has opposed spins and no net moment, and the values are for another.", "No state is clearly lower than this one, of those found from 15 collinear starts. The list's distances and energies, per Mn, are from rougher runs with fewer k-points, on the structure relaxed from parallel spins. With the two compared states relaxed and with the full k-points, the best other state lies 0.5 meV per Mn lower. That is so slight that parallel spins are shown by convention. The list leaves out further states, from +50 up.", "The electrons with a U may settle in several states, and this is the lowest that a search found in this cell.", "The ground state's Fermi level lies about 0.3 eV below a gap of about 0.9 eV, with 1 hole between them for every 12 atoms. It is a half-metal, with its gap in the minority spin.", "The crystal comes out as a metal with its U, which suits insulators: a U favours moments, and an order of charges or orbitals that would open a gap can be missed."]}}